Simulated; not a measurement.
{"formula": "C16H14N2O", "space_group": "P-1", "property": "refractive index and optical absorption", "method": {"name": "r²SCAN+rVV10 by independent particles, moved to HSE06's gap, without excitons, local fields, phonons or spin–orbit coupling", "program": "dft", "known_error": "In our tests on three crystals of molecules or rare-gas atoms the refractive index was 6 to 9% too high, partly because their relaxed cells are denser than the measured ones."}, "notes": ["Local fields, which are strong in a molecule or a molecular ion, would lower the index most along its bonds, and can halve the birefringence, though they hardly changed a carbonate's.", "The onsets rest on HSE06's gap, which is too narrow in such crystals, and leave out excitons, which lower a real edge and so take back much of that error, or reverse it. In our two tests, that gap lay 0.3 and 0.4 eV above the measured edge of absorption.", "Coordinates of k are in the reciprocal axes of the conventional cell.", "The remaining notes are on the crystal's structure and ground state.", "In a crystal of molecules, the gap in r²SCAN+rVV10 was typically 35 to 45% narrower than by G₀W₀ in our tests."], "structure": {"cell": {"a": 7.244, "b": 8.988, "c": 10.16, "alpha": 67.01, "beta": 89.2, "gamma": 82.59}, "sites": [["C", "2i", 0.0007, 0.2323, 0.4281], ["C", "2i", 0.0136, 0.7904, 0.1898], ["C", "2i", 0.0626, 0.5878, 0.6567], ["C", "2i", 0.0845, 0.9335, 0.1758], ["C", "2i", 0.1255, 0.6446, 0.2615], ["C", "2i", 0.2, 0.231, 0.4777], ["C", "2i", 0.2611, 0.9269, 0.2315], ["C", "2i", 0.2691, 0.372, 0.3515], ["C", "2i", 0.3039, 0.6362, 0.319], ["C", "2i", 0.3101, 0.3682, 0.1017], ["C", "2i", 0.3616, 0.8459, 0.8002], ["C", "2i", 0.3696, 0.3145, 0.2443], ["C", "2i", 0.3738, 0.7786, 0.3035], ["C", "2i", 0.4148, 0.3151, 0.0082], ["C", "2i", 0.4214, 0.7922, 0.9429], ["C", "2i", 0.465, 0.7925, 0.7075], ["H", "2i", 0.0016, 0.8333, 0.6429], ["H", "2i", 0.0037, 0.0508, 0.1166], ["H", "2i", 0.0925, 0.8172, 0.485], ["H", "2i", 0.1224, 0.2064, 0.855], ["H", "2i", 0.183, 0.4528, 0.063], ["H", "2i", 0.196, 0.2623, 0.5715], ["H", "2i", 0.2353, 0.9312, 0.7607], ["H", "2i", 0.2885, 0.1151, 0.5025], ["H", "2i", 0.314, 0.0392, 0.2165], ["H", "2i", 0.3414, 0.8348, 0.0153], ["H", "2i", 0.3684, 0.3593, 0.8969], ["H", "2i", 0.417, 0.8332, 0.5965], ["H", "2i", 0.4768, 0.5478, 0.616], ["H", "2i", 0.5126, 0.7741, 0.3441], ["O", "2i", 0.2205, 0.5142, 0.6771], ["N", "2i", 0.0945, 0.4832, 0.2938], ["N", "2i", 0.3824, 0.4754, 0.389]], "relaxed_in": "r²SCAN+rVV10", "starting_structure": "a measured one from the Crystallography Open Database"}, "values": {"refractive_index_at_long_wavelengths": 1.79, "electronic_permittivity": 3.2, "refractive_index_at_589_nm": 1.84, "refractive_index_at_589_nm_by_polarisation": {"at 22° from c": 1.73, "at 40° from b": 1.84, "at 52° from b": 1.96}, "birefringence_at_long_wavelengths": 0.202, "birefringence_at_589_nm": 0.228, "abbe_number": 19, "onset_of_direct_absorption_at_1_per_μm_eV": 3.94, "onset_above_band_gap_eV": 0.0, "onset_of_direct_absorption_at_10_per_μm_eV": 3.99, "direct_absorption_at_589_nm_per_μm": 0, "efficiency_of_an_ideal_solar_cell_0.5_μm_thick_by_direct_absorption_percent": 0.1}, "ground_state": {"method": "r²SCAN+rVV10", "program": "dft", "energy_above_hull_meV_per_atom": 172, "magnetic_order": "none"}, "notes_on_the_results": {"notes": ["Every transition is moved up by 0.79 eV, which makes the least direct gap 3.94 eV, as in HSE06. That is also its band gap.", "The transition across r²SCAN+rVV10's least direct gap, at the zone-boundary point k = (0.5, 0, −0.5), is weak: its Kane energy 2|p|²/m is 0.29 eV, as a mean over polarisations. The first transition at that point whose mean Kane energy is 1 eV or more lies 1.02 eV higher. But absorption is strong just above that gap, so the transition across the least direct gap doesn't describe the edge.", "Some polarisation reaches 1 per μm at 3.94 eV, and at 4.11 eV all of them do, a spread of 0.17 eV. The first polarisation lies at 35° from b and the last at 50° from c, 87° apart.", "Up to 11 eV, the mean ε₂, smoothed by 0.1 eV, has peaks of 2.1 at 4.4 eV, 1.9 at 4.9 eV, 5.0 at 6.2 eV and 1.1 at 8.1 eV."]}, "run_times": {"this_property": ["HSE06 single point with band energies (66 atoms, 12 k-points, bands at 8 k-points): 38 s on 32 vCPUs (Intel Xeon).", "r²SCAN+rVV10 single point with independent-particle optics (66 atoms, 36 k-points, 246 bands, k·p interpolation between the k-points): 76 s on 16 vCPUs (Intel Xeon).", "r²SCAN+rVV10 single point with independent-particle optics (66 atoms, 36 k-points, 1 k-point for the optics, 90 empty bands): 58 s on 16 vCPUs (Intel Xeon).", "Together these used 56 vCPU-minutes."]}}